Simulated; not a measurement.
{"formula": "Tl2B12H12", "space_group": "Fm-3", "property": "electric field gradients and quadrupole couplings", "method": {"name": "r²SCAN", "program": "dft", "known_error": "In our tests on 74 crystals, 83 quadrupole couplings of various elements lay typically 10% from the measured ones, and within 25% four times in five, though small ones can be far off."}, "notes": ["The gradients are for atoms at rest. Vzz is the tensor's principal value of largest size. A coupling is the size of eQVzz/h, for the isotope's tabulated quadrupole moment Q (Stone, IAEA, INDC(NDS)-0833, 2021).", "Spin–orbit coupling is left out, which can move the gradients at and beside Tl. In our tests it moved some heavy elements' by next to nothing, and Bi's in Bi₂Se₃ by over half.", "Our tests had no ²H.", "The remaining notes are on the crystal's structure and ground state.", "The gap in r²SCAN is typically 20 to 30% too narrow, by our tests.", "With spin–orbit coupling a gap in r²SCAN is usually too narrow, so it needn't be nearer the real one than the gap without."], "values": {"sites": {"Tl": {"Vzz_1e21_V_per_m2": 0.0}, "B": {"Vzz_1e21_V_per_m2": -0.73, "asymmetry": 0.11, "Vzz_axis": "towards a neighbouring H", "isotope": "11B", "quadrupole_coupling_size_MHz": 0.721, "highest_NQR_line_MHz": 0.361}, "H": {"Vzz_1e21_V_per_m2": 1.95, "asymmetry": 0.04, "isotope": "2H", "quadrupole_coupling_size_MHz": 0.135, "highest_NQR_line_MHz": 0.102}}}, "structure": {"cell": {"a": 10.707}, "sites": [["Tl", "8c", 0.25, 0.25, 0.25], ["B", "48h", 0, 0.0825, 0.1344], ["H", "48h", 0, 0.1399, 0.2306]], "relaxed_in": "r²SCAN", "starting_structure": "a calculated one from the Materials Project"}, "ground_state": {"method": "r²SCAN", "program": "dft", "energy_above_hull_meV_per_atom": 0, "magnetic_order": "none"}, "notes_on_the_results": {"notes": ["Among the atoms of B, Vzz lies along 6 different directions.", "By Löwdin's projections, B's p orbital along the axis of Vzz holds 0.94 electrons, and the two across it 0.75 each on average. These counts move charge from anions to cations, so they compare only between sites with like neighbours, and to about 0.03 electron. In our tests an imbalance of under 0.2 electron followed the gradient poorly."]}, "run_times": {"this_property": ["r²SCAN single point with electric field gradients (26 atoms, 5×5×5 k-mesh): 5 s on 4 vCPUs (AMD EPYC).", "r²SCAN single point (26 atoms, 5×5×5 k-mesh): 9 s on 4 vCPUs (AMD EPYC).", "Together these used 56 vCPU-seconds."]}}